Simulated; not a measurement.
{"formula": "Ba8Bi4O17", "space_group": "P1", "property": "surface energy and band edges", "of": {"face": "(0 1 0)", "terminations": ["O, with Ba at 0.21 Å beneath it as cut", "O, with Ba at 0.37 Å and O at 0.47 Å beneath it as cut"]}, "method": {"name": "r²SCAN on a slab", "program": "dft"}, "notes": ["The cut parts a slightly buckled plane of atoms, and a face that ends in the whole plane can have very different values.", "The slab's two sides differ, so its energy and stress are their means, and any pair of numbers is in the order of the terminations.", "The slab is bare and stoichiometric. A learned potential (PET-OMat) chose its cut.", "The values leave out spin–orbit coupling.", "The remaining notes are on the crystal's structure and ground state.", "The gap in r²SCAN is typically 20 to 30% too narrow, by our tests."], "caution": "Some of these results are doubtful; see the notes after them.", "values": {"mean_surface_energy_J_per_m2": null, "ionisation_energy_eV": null, "electron_affinity_eV": null}, "structure": {"cell": {"a": 6.281, "b": 6.312, "c": 14.055, "alpha": 102.6, "beta": 102.38, "gamma": 90.25}, "sites": [["Ba", "1a", 0, 0, 0], ["Ba", "1a", 0.0845, 0.6147, 0.1698], ["Ba", "1a", 0.1819, 0.2287, 0.321], ["Ba", "1a", 0.3598, 0.3812, 0.6905], ["Ba", "1a", 0.5073, 0.495, 0.0008], ["Ba", "1a", 0.6472, 0.7251, 0.3207], ["Ba", "1a", 0.7621, 0.3086, 0.4933], ["Ba", "1a", 0.8612, 0.9127, 0.6879], ["Bi", "1a", 0.2684, 0.805, 0.5044], ["Bi", "1a", 0.428, 0.9435, 0.8431], ["Bi", "1a", 0.5946, 0.1034, 0.1624], ["Bi", "1a", 0.9259, 0.4489, 0.8368], ["O", "1a", -0.0025, 0.5995, 0.4333], ["O", "1a", 0.0754, 0.0514, 0.5573], ["O", "1a", 0.0698, 0.5409, 0.987], ["O", "1a", 0.13, 0.6917, 0.8062], ["O", "1a", 0.1727, 0.2149, 0.8156], ["O", "1a", 0.3296, 0.9337, 0.1832], ["O", "1a", 0.4195, 0.3858, 0.1864], ["O", "1a", 0.4231, 0.7881, 0.6467], ["O", "1a", 0.4311, 0.0451, -0.0017], ["O", "1a", 0.4246, 0.0112, 0.4426], ["O", "1a", 0.4478, 0.5578, 0.4385], ["O", "1a", 0.6736, 0.6756, 0.8588], ["O", "1a", 0.7157, 0.1924, 0.8548], ["O", "1a", 0.7522, 0.8179, 0.1253], ["O", "1a", 0.7617, 0.1308, 0.3125], ["O", "1a", 0.783, 0.3551, 0.6841], ["O", "1a", 0.8417, 0.2823, 0.1337]], "relaxed_in": "r²SCAN", "starting_structure": "a calculated one from the Alexandria database", "slab": {"atoms": 87, "thickness_A": 18.5, "surface_cell": {"a": 6.28, "b": 14.06, "gamma": 77.6}}}, "ground_state": {"method": "r²SCAN", "program": "dft", "energy_above_hull_meV_per_atom": 12, "magnetic_order": "none"}, "notes_on_the_results": {"notes": ["As cut, the slab has an electric field inside, from a polar cut or from charge that passes between its sides, and it wasn't relaxed. Another termination of this face needn't have one. Such a field tilts a slab's levels, and makes its energy depend on its thickness. So its figures are unreliable, and none is given as a value.", "The cut breaks 11.6 Ba–O (2.48 to 2.96 Å) and 4.6 Bi–O (2.06 to 2.31 Å) bonds per nm², besides 2.3 Ba–O (3.49 to 3.54 Å) contacts, for the two new faces together."], "on_the_method": {"known_error": "None applies, since it gives no value."}}, "run_times": {"this_property": ["The learned potential PET-OMat, first guess at the structure, which DFT may not use (29 atoms): 14 s on 4 vCPUs (AMD EPYC).", "The learned potential PET-OMat, screening and relaxations of candidate slabs, 4 runs (at most 128 atoms): from 4.9 min (1 face) to 19 min (16 faces) on 16 vCPUs, summing to 38 min.", "r²SCAN single point, 31 runs: from 14 s (29 atoms, 32 k-points) to 17 min (174 atoms, 20 k-points, cell with vacuum) on 16 vCPUs (AMD EPYC), summing to 1.8 h.", "r²SCAN relaxation in a fixed cell, 5 runs (cell with vacuum): from 29 s (29 atoms, 9 k-points, 6 steps) to 4.0 min (58 atoms, 36 k-points, 10 steps) on 16 vCPUs (AMD EPYC), summing to 9.4 min.", "HSE06 single point with band energies (29 atoms, 24 k-points, bands at 4 k-points): 79 s on 32 vCPUs (AMD EPYC).", "r²SCAN single point with band energies, 3 runs: from 10 s (29 atoms, 18 k-points, bands at 1 k-point) to 2.7 min (87 atoms, 10 k-points, bands at 17 k-points, cell with vacuum) on 16 vCPUs (AMD EPYC), summing to 3.2 min.", "HSE06 single point, 2 runs (cell with vacuum): 2.1 min (29 atoms, 16 k-points) and 2.8 min (58 atoms, 6 k-points) on 16 vCPUs (AMD EPYC).", "Together these used 44 vCPU-hours.", "These runs were for 6 cuts of its faces together."]}}